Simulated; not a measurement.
{"formula": "SrHfSi3O9", "space_group": "P-6c2", "property": "point defect", "of": {"defect": "Hf vacancy"}, "method": {"name": "r²SCAN supercell at one k-point, searched from several starting structures in PBEsol, corrected for its size, and set against HSE06's band edges", "program": "VASP 6.6.1, with our DFT code for the band edges and the permittivity, and pydefect 0.10.1 for the correction"}, "notes": ["Only the nearest neighbours are listed, so longer bonds may be left out.", "The remaining notes are on the crystal's structure and ground state.", "The gap in r²SCAN is typically 20 to 30% too narrow, by our tests."], "caution": "Some of these results are doubtful; see the notes after them.", "structure": {"cell": {"a": 6.622, "c": 10.036}, "sites": [["Sr", "2a", 0, 0, 0], ["Hf", "2c", "1/3", "2/3", 0], ["Si", "6k", 0.4333, 0.052, 0.25], ["O", "6k", 0.419, 0.2912, 0.25], ["O", "12l", 0.0877, 0.394, 0.1157]], "relaxed_in": "r²SCAN", "starting_structure": "a guess, made by putting other elements into another crystal's structure, and relaxing or resizing it with learned potentials"}, "values": {"stable_charges": null, "transition_levels": null, "formation_energy_with_fermi_level_at_valence_band_top_eV": null, "formation_energy_with_fermi_level_in_mid_gap_eV": null}, "ground_state": {"method": "r²SCAN", "program": "our DFT code", "energy_above_hull_meV_per_atom": 2, "magnetic_order": "none"}, "notes_on_the_results": {"notes": ["Charges from +2 to −4 were calculated, in a supercell of 84 atoms whose images lie 10.0 Å apart. There, at one mean-value k-point, away from Γ, VASP relaxed 50 defect structures with PBEsol, and then, with r²SCAN, the best at each charge that the defect held. A relaxation stops, often at its first step in the second functional, once it is predicted to gain under 4 meV more in the first or 8 meV in the second, and that gain is counted. One that runs out of steps may have up to 50 meV left. The size correction (after Kumagai and Oba) uses a static permittivity of 8.3.", "The band edges are HSE06's, by our DFT code, 6.5 eV apart. Aligned by the mean electrostatic potential, HSE06's valence-band top lies 0.81 eV below r²SCAN's, and its conduction-band bottom 0.33 eV above r²SCAN's, whose gap is 5.40 eV with the supercell's settings. These values leave out spin–orbit coupling, which hardly changes the ground state's gap. Unless it is said below, a deep level stays put while those edges move, so its depth changes by that edge's shift.", "The defect's levels aren't settled, since at a charge of +2 and 0 the whole cell rearranged. Started from the same rearrangement, the perfect supercell gains nothing that matters in PBEsol, so the rearrangement is the defect's own, and reaches too far for this cell.", "The study goes on without counting those runs of the defect, so none of the numbers below is settled. As the Fermi level rises through the gap, the defect's charge goes from 0 to −1, then −2, then −3, then −4. (0/−1) isn't settled: at a charge of 0, a state that holds its hole may be missing. (−1/−2) lies 2.43 eV above the valence-band top and 4.12 eV below the conduction-band bottom. (−2/−3) isn't settled: it comes out 2.82 eV above the valence-band top and 3.73 eV below the conduction-band bottom, but would move towards the trapped hole's level by as much as that one is too deep. The crossing (−2/−4) doesn't depend on that, and lies 3.49 eV above the valence-band top. (−3/−4) lies 4.17 eV above the valence-band top and 2.38 eV below the conduction-band bottom: its hole traps itself on a single O (one with 1 Si and 1 Sr neighbours). That comes from the closed shell's own orbital, counted from the band edge, which avoids the self-interaction that spreads such a carrier. This level moves with that edge, so HSE06's shift is no part of its depth. It isn't known whether the defect can turn positive.", "At a charge of −4, its 6 nearest O (at first 2.08 Å away) move about 0.45 Å outwards. At a charge of −2, one O atom nearby moves 1.3 Å, and then has 1 O at 1.48 Å and 1 Si at 1.69 Å, while 3 other O atoms move 0.7 to 0.8 Å away from the site. At a charge of −1, with one unpaired electron and 77% of the atoms' spin on three O, one O atom nearby moves 1.3 Å, and then has 1 O at 1.48 Å and 1 Si at 1.69 Å, while 2 other O atoms move 0.7 Å away from the site. At a charge of −3 the defect has the trapped hole. 84% of its orbital is on one O, with 10% on another O nearby. The first O's bond to Si, of 1.55 Å, lengthens by 0.09 Å, and its bond to Sr, of 2.28 Å, lengthens by 0.25 Å. The O moves 0.22 Å relative to those neighbours.", "Formation energy, not settled: 7.44 eV with the Fermi level in mid-gap (11.76 eV or less at the valence-band top and −4.75 eV at the conduction-band bottom), under the conditions of growth that favour the defect most, with a chemical potential, counted from the element at 0 K, of −9.46 eV for Hf, in equilibrium with O₂ gas at 1000 K and 1 bar, solid SiO₂ from the Materials Project, solid SrHfSi₂O₇ from OQMD and solid SrSiO₃ from the Materials Project. Under the conditions that favour it least, it costs 6.88 eV more. Where the energy is below zero, the defect would form until it had moved the Fermi level. These energies put the crystal 2 meV per atom above its competing phases of other formulas, which is within the functional's error, so it is taken as level with them, which narrows the chemical potentials' range or fixes them.", "At a charge of −1 the defect can capture an electron from the conduction-band bottom, which frees 4.12 eV. Its luminescence isn't settled, since its levels aren't, so these numbers are only for information. The atoms then move, by 2.2 amu^½ Å in mass-weighted distance, and give 0.85 eV to phonons, so the emission peaks at 3.27 eV. Of that relaxation, 0.42 eV is the correction for the cell's size, mostly for the ions' polarisation beyond it. The motion and its forces are only those within the cell. By the forces that set off that motion, the phonons' mean energy is 84 meV, and so the Huang–Rhys factor is 10. That makes the band 0.63 eV wide at half its height in the cold, and 0.65 eV at 300 K. The two states' parabolas cross 3.2 eV up, which is the classical barrier to capture without light. Any error in HSE06's gap passes into these energies.", "At a charge of +2, 0 and −2 at least one starting structure didn't settle, or rearranged the whole cell, and is left out. At a charge of −2 or above, the vacancy's holes can bond the anions around it in many ways. So further starting structures brought those anions together, or moved one towards the empty site. The most promising new structures, if any, were also relaxed in r²SCAN, and count where it finds them clearly lower. A still lower one isn't ruled out.", "These further numbers aren't settled. States at a charge of +2 and 0 aren't counted, since the whole cell rearranged. A state at a charge of +1 isn't counted, since this method can't put a further, loosely held hole on the same footing as the trapped first one. If they are counted, then by r²SCAN's own states, at +2, +1, 0, −1, −2, −3 and −4, without the trapped one, (+2/+1) lies 0.82 eV above the valence-band top, (+1/0) lies 0.91 eV above the valence-band top and (0/−1) lies 2.28 eV above the valence-band top."], "on_the_method": {"known_error": "This sort of defect wasn't checked systematically, but donors' levels deeper than 0.1 eV were 0.4 eV from measured ones on average, and anion vacancies' 0.6 eV; formation energies were 0.5 eV off for Schottky and Frenkel pairs, nearly all in halides, and a like calculation of neutral oxygen vacancies was 0.8 eV off."}}, "run_times": {"this_property": ["Our DFT code, r²SCAN single point (28 atoms, 48 k-points): 16 s on 4 vCPUs (Intel Xeon).", "Our DFT code, HSE06 single point with band energies (28 atoms, 18 k-points, bands at 1 k-point): 89 s on 16 vCPUs (Intel Xeon).", "Our DFT code, r²SCAN single point with band energies (28 atoms, 75 k-points, bands at 4 k-points): 23 s on 4 vCPUs (Intel Xeon).", "Our DFT code, r²SCAN DFPT Γ-point phonons, permittivity and Born charges with their ground state (28 atoms, 48 k-points, further k-points of its own for the field's response): 80 s on 16 vCPUs (AMD EPYC).", "pydefect, finite-size charge corrections, 58 runs: 1 to 3 s each on 4 vCPUs, summing to 2.0 min.", "Its runs, timed or not, include those on the perfect crystal, and any on an element, but not those behind its hull of competing phases."]}}